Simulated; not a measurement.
{"formula": "YMgInS4", "space_group": "Imma", "property": "point defect", "of": {"defect": "interstitial H"}, "method": {"name": "HSE06 supercell at one k-point, with the atoms held where r²SCAN left them after a search in PBEsol, and corrected for its size", "program": "VASP 6.6.1, with our DFT code for the band gap and the permittivities, and pydefect 0.10.1 for the correction", "known_error": "Hydrogen's levels were 0.09 eV from measured ones on average in eight semiconductors."}, "notes": ["Charges from +1 to −1 were calculated, in a supercell of 56 atoms whose images lie 11.0 Å apart. There, at one mean-value k-point, away from Γ, VASP relaxed twelve defect structures with PBEsol, and then, with r²SCAN, the best at each charge that the defect held. A relaxation stops, often at its first step in the second functional, once it is predicted to gain under 4 meV more in the first or 8 meV in the second, and that gain is counted. One that runs out of steps may have up to 50 meV left. The size correction (after Kumagai and Oba) uses a static permittivity of 12.4 to 12.7 by axis.", "Only its likeliest places were calculated, so a lower one may have been missed. Only the nearest neighbours are listed, so longer bonds may be left out.", "A shallow level's depth isn't the hybrid's own, since the model takes its mass and permittivity from the study in r²SCAN.", "The remaining notes are on the crystal's structure and ground state.", "The gap in r²SCAN is typically 20 to 30% too narrow, by our tests."], "caution": "Some of these results are doubtful; see the notes after them.", "values": {"host_band_gap_eV": 1.72, "stable_charges": [1, 0], "transition_levels": [{"charges": "+1/0", "above_valence_band_eV": 1.7, "below_conduction_band_eV": 0.02, "kind": "shallow donor"}]}, "structure": {"cell": {"a": 7.718, "b": 7.772, "c": 10.917}, "sites": [["Y", "4a", 0, 0, 0], ["Mg", "4c", 0.25, 0.25, 0.25], ["In", "4e", 0, 0.25, 0.6317], ["S", "8h", 0, 0.0213, 0.2485], ["S", "8i", 0.2446, 0.25, 0.0089]], "relaxed_in": "r²SCAN", "starting_structure": "a calculated one from the Alexandria database"}, "ground_state": {"method": "r²SCAN", "program": "our DFT code", "energy_above_hull_meV_per_atom": 28, "magnetic_order": "none"}, "notes_on_the_results": {"notes": ["VASP then ran HSE06 on two of the defect's structures and on the perfect cell, with the atoms held. Those are the states that were stable in r²SCAN or might become so, and the hybrid hasn't tested any other charge. The valence-band top is the perfect cell's highest level, moved by r²SCAN's step from its k-point to the true top, and the gap of 1.7 eV is HSE06's by our DFT code.", "As the Fermi level rises through the gap, the defect's charge goes from +1 to 0. (+1/0) is shallow: no deeper state of its electron was found, and a hydrogen-like model with a calculated band mass of 0.23 free-electron masses binds it by roughly 0.02 eV. No negative state was found to be stable in the gap.", "Counting from the valence-band top, the study from r²SCAN's energies, in the same gap, has (+1/0) shallow, about 0.02 eV from the conduction-band bottom by a hydrogen-like model.", "At a charge of +1, it has 1 S at 1.37 Å.", "In HSE06 some of the charge is in a band at a charge of 0, so that state is left out.", "These further numbers aren't settled. A state at a charge of 0 isn't counted, since some of the charge is in a band. If it is counted, then by HSE06's own states, at +1 and 0, (+1/0) lies 0.42 eV inside the conduction band. The energy of so spread an electron depends on the cell. At its one k-point, the perfect crystal's lowest empty level lies 0.68 eV above the conduction-band bottom, and the electron gains up to 0.10 eV by exchange with itself."]}, "run_times": {"this_property": ["Our DFT code, r²SCAN single point (14 atoms, 3×3×3 k-mesh): 11 s on 4 vCPUs (Intel Xeon).", "Our DFT code, HSE06 single point (14 atoms, 48 k-points): 53 s on 16 vCPUs (Intel Xeon).", "Our DFT code, r²SCAN single point with band energies (14 atoms, 4×4×4 k-mesh, bands at 4 k-points): 18 s on 4 vCPUs (Intel Xeon).", "Our DFT code, r²SCAN DFPT Γ-point phonons, permittivity and Born charges with their ground state (14 atoms, 4×4×4 k-mesh, 5×5×5 k-mesh for the density and further k-points of its own for the field's response): 68 s on 16 vCPUs (AMD EPYC).", "pydefect, finite-size charge corrections, 13 runs: 2 to 3 s each on 4 vCPUs, summing to 29 s.", "Its runs, timed or not, include those on the perfect crystal, and the semilocal search for the defect's structures."]}}